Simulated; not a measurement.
{"kind": "the pinning of a ferroelectric domain wall by a point defect", "material": "ZrO₂", "phase": "the polar orthorhombic phase (Pca2₁), with its long axis a, its polar and spacer layers of oxygen stacked along b, and its polar axis c. Its non-polar parent is taken as the cubic fluorite", "condition": "on its own relaxed lattice", "wall": "180° wall on (010), with the tetragonal pattern reversed and the polar layers in register, which is locally Pbca", "domains": "B is A under the operation (a,b,−c) about a cation's site of the cubic fluorite. The tetragonal pattern is the oxygen columns' alternating shift along a.", "route": "As the wall moves, the threefold oxygens pass through the cations' plane, into the next tetrahedron along c. A layer that is half switched shears towards the monoclinic phase, and isn't counted as a form of this wall.", "defect": "a vacancy of O, neutral", "site": "at (0.25, 0.25, 0.25) of the non-polar parent's cell. The oxygen's site has 4 cation neighbours in A and 4 in B", "method": "Plane-wave PAW DFT at 0 K, with no applied field and no zero-point energy, in our DFT code, whose builds are named with the runs below. The main method is r²SCAN+rVV10, on whose forces the structures were relaxed. The periodic cell has 168 sites and two walls, and is 35 Å long. Its vectors are held at the clean cell's, midway through a step. The defect repeats every 7.3 Å along the wall, one to 54 Å², and every energy is for that area. One wall was put at 4 places, 5.1 Å apart. At each, the defect began on its own site, wherever the switching had carried that, and its diffusion wasn't searched. Deep in a domain the defect lies 10.1 Å or more from either wall. Each time DFT relaxed it, the learned potential PET-MAD then relaxed 11 shaken copies, and DFT tried the lowest other forms that it found, and those from the wall's other places, if any. PET-MAD also relaxed up to 20 starts each time with one nearby oxygen moved by about 1 Å. DFT tried up to three low forms from those, and any like forms from the other places, short of a hop, which lowered none of the structures. A wall's stated distance leaves out any slide or lean of under a fifth of a step. At its lowest place, the host's moves and any empty site count from a clean cell whose wall lies only about there, which can shift them by 0.1 Å or more. A climbing elastic band joins each place to the next. It began on the clean wall's path, and on another too where PET-MAD found a lower one from other orders of the moving rows. The values in r²SCAN, PBEsol, LDA and HSE06 are single points on the main method's structures, stretched to each one's own lattice, which tend to agree better than separate relaxations would. Our DFT code's energies are on a shifted 2×2×1 k-mesh, at a cutoff of 540 eV (510 in HSE06). Its search for lower electronic states was on for each of those points. They began as closed shells, and all of the main method's were also tested with spin.", "numerical_checks": "For 55 cases in AlN, GaN and ZnO, a cell of 1.5 or 2 times the area, with longer columns, changed 54 bindings by 0.012 eV on average (7% of their mean size, and 0.15 eV at most, though some under 0.04 eV rose by half or more), and one by 0.22 eV, or 46% (GaN's N vacancy with a charge of +3, which took another form in the wider cell). But the barrier through the defect, less the clean wall's, fell in 46 of the 47 that have one, on average by about 100% of its mean size, and in nine enough to change its sign. For three defects in PbTiO₃, at 2.25 times the area, those two changes were 27% and 87%. For six at HfO₂'s Pbca wall, at twice the area, they were 7% and 104%, and for a charged vacancy the second changed sign. At another of HfO₂'s (010) walls three bindings fell by 8 to 38%, most for a charged vacancy that had held the wall partway through a step. So barriers, and such bindings, hold only for the cell that is named. Other walls of fluorites, and the niobates, hadn't been compared so. In 16 cases VASP's bindings on the same structures differed by 4% on average. Three times as many shaken copies changed none of 15 defects in AlN, HfO₂ and PbTiO₃ by over 1 meV, but shakes can miss a lower form altogether. Only fluorites can have had such starts, and the method says if they did. ", "series": ["The 180° wall on (010), with the tetragonal pattern reversed and the polar layers in register, which is locally Pbca, moving so that the threefold oxygens pass through the cations' plane, into the next tetrahedron along c, in ZrO₂, on its own relaxed lattice, with a defect at (0.25, 0.25, 0.25) of the non-polar parent's cell, in a supercell of 168 sites, changing the defect", "The 180° wall on (010), with the tetragonal pattern reversed and the polar layers in register, which is locally Pbca, moving so that the threefold oxygens pass through the cations' plane, into the next tetrahedron along c, with a vacancy of O, neutral, at (0.25, 0.25, 0.25) of the non-polar parent's cell, in a supercell of 168 sites, changing the crystal"], "lab_check": "No measured wall energy, barrier or binding energy was found for HfO₂ or ZrO₂, so these values are unchecked. Of the first twelve 180° walls calculated in Hf₀.₅Zr₀.₅O₂, the main method's lowest is the one that is locally Pbca, which is the one that has been imaged (PMC8814215). That is a weak test, since earlier calculations agree. A preprint's line scans find more La at two of HfO₂'s walls than in the domains (arXiv:2603.15041), and our mark, set beforehand, was that La paired with a vacancy binds by over 0.05 eV at more than half of the walls. It does so at four of the six that were calculated, one of them by only 0.07 eV, and the other two give no binding, since the vacancy hops. That too is weak, as it tests only a sign, and our rule for telling a hop was settled after those runs.", "frame": "The wall lies in the xy plane, with the domain A above it and B below, and a step moves it upwards, so that B grows. From the non-polar parent, A's cations are shifted against its anions towards +x, and B's towards −x, and at a 90° wall both towards +z as well. A row is a line of atoms along x.", "meanings": "The binding energy is how far the lowest of the wall's places lies below the defect deep in the domain that it prefers. It's about zero or negative for a defect that repels the wall. It's counted from the named site, and another may be far lower even in a domain. The highest climb is the largest rise from any place to a later one as the wall passes, where steps beyond those calculated are taken to have the clean barrier.", "binding_energy_eV": {"r²SCAN+rVV10": 0.017, "r²SCAN": 0.02, "PBEsol": 0.028, "LDA": 0.026, "HSE06": 0.02}, "energy_deep_in_B_less_that_deep_in_A_eV": {"r²SCAN+rVV10": 0.001, "r²SCAN": 0.0, "PBEsol": 0.0, "LDA": 0.001, "HSE06": -0.001}, "clean_wall's_barrier_eV": {"r²SCAN+rVV10": 0.656, "r²SCAN": 0.688, "PBEsol": 0.65, "LDA": 0.69, "HSE06": 0.768}, "barrier_of_the_step_through_the_defect_upwards_and_downwards_eV": {"r²SCAN+rVV10": [0.7, 0.685], "r²SCAN": [0.737, 0.72], "PBEsol": [0.693, 0.669], "LDA": [0.728, 0.706], "HSE06": [0.817, 0.797]}, "highest_climb_to_pass_the_defect_upwards_and_downwards_eV": {"r²SCAN+rVV10": [0.7, 0.685], "r²SCAN": [0.737, 0.72], "PBEsol": [0.693, 0.678], "LDA": [0.728, 0.716], "HSE06": [0.817, 0.797]}, "agreement": "The methods agree on the sign of the defect's binding energy to the wall, and span 39% of the largest value. The methods agree on the sign of the barrier of the step through the defect, as the mean of its two directions, less the clean wall's, and span 34% of the largest value. The methods agree on the sign of the highest climb to pass the defect, in the harder direction, less the clean wall's barrier, and span 24% of the largest value.", "as_the_wall_passes": {"states": ["defect deep in A", "wall 5.0 Å below the defect", "top of band 1", "wall 0.0 Å below the defect", "top of band 2", "wall 5.0 Å above the defect", "top of band 3", "wall 10.1 Å above the defect", "defect deep in B"], "energies_eV": {"r²SCAN+rVV10": [0.0, -0.011, 0.603, -0.017, 0.683, -0.002, 0.665, 0.001, 0.001], "r²SCAN": [0.0, -0.012, 0.634, -0.02, 0.718, -0.002, 0.696, 0.001, 0.0], "PBEsol": [0.0, -0.012, 0.583, -0.028, 0.665, -0.004, 0.657, 0.0, 0.0], "LDA": [0.0, -0.011, 0.62, -0.026, 0.702, -0.004, 0.698, 0.001, 0.001], "HSE06": [0.0, -0.013, 0.713, -0.021, 0.796, -0.002, 0.777, 0.0, -0.001]}}, "in_r²SCAN+rVV10": {"clean_wall_energy_mJ_per_m2": -23, "single_domain": {"lattice_Å": {"a": 5.271, "b": 5.06, "c": 5.083}, "change_of_polarisation_as_the_wall_passes_by_Berry_phases_µC_per_cm2": 132.8}, "deep_in_A": {"a vacancy of O": {"distances_of_the_nearest_counter_ions_from_the_empty_site_Å": [2.09, 2.14, 2.25, 2.3]}, "furthest_move_of_a_host_atom": "O, by 0.09 Å"}, "deep_in_B": {"a vacancy of O": {"distances_of_the_nearest_counter_ions_from_the_empty_site_Å": [2.09, 2.13, 2.25, 2.3]}, "furthest_move_of_a_host_atom": "O, by 0.09 Å"}, "at_the_lowest_of_the_wall's_places": {"a vacancy of O": {"distances_of_the_nearest_counter_ions_from_the_empty_site_Å": [2.14, 2.17, 2.22, 2.22]}, "furthest_move_of_a_host_atom": "O, by 0.08 Å"}}, "from_the_last_filled_level_to_the_first_empty_one_on_the_k-mesh_deep_in_A_deep_in_B_and_at_the_lowest_place_eV": {"r²SCAN+rVV10": [1.69, 1.69, 1.77], "HSE06": [2.32, 2.32, 2.4], "with_the_walls_and_no_defect": {"r²SCAN+rVV10": 4.53, "HSE06": 5.66}}, "structure_in_r²SCAN+rVV10": {"about": "The atoms within 3.9 Å of the defect at the lowest of the wall's places, in Å from it.", "atoms": ["Zr -1.287 1.430 0.929", "Zr 1.252 1.092 -1.393", "Zr -1.260 -1.196 -1.378", "Zr 1.253 -1.568 0.958", "O 2.460 -0.104 0.007", "O -2.482 -0.115 0.017", "O -0.024 2.470 -0.420", "O 0.631 -0.707 -2.320", "O -0.614 0.558 2.631", "O -0.023 -2.739 -0.436", "O -0.659 -2.040 1.899", "O -1.929 0.585 -2.362", "O 1.901 1.942 1.923", "O 1.892 -0.709 2.690", "O 2.512 2.641 -0.435", "O 2.520 -2.633 -0.446", "O -2.571 -2.630 -0.435", "O -2.563 2.639 -0.446", "O 0.630 1.932 -3.147", "O -0.643 3.235 1.912"]}, "run_times": ["r²SCAN+rVV10 relaxation of the unit cell in our DFT code, with starts or steps proposed by the learned potential PET-MAD, and its Berry phases (12 atoms): 42 s on 8 vCPUs (AMD EPYC).", "r²SCAN+rVV10 relaxations and elastic bands of a clean wall in our DFT code, with starts or steps proposed by the learned potential PET-MAD and a rough term for long-range fields (84 atoms): 971 s on 16 vCPUs (AMD EPYC).", "r²SCAN+rVV10 single points in our DFT code, with a search for lower electronic states, 3 runs (84 to 168 atoms): 196 to 4,745 s each on 16 vCPUs (AMD EPYC, Intel Xeon).", "r²SCAN+rVV10 relaxations and elastic bands of the clean wall in the defect's cell, in our DFT code, with starts or steps proposed by the learned potential PET-MAD (168 atoms): 1,750 s on 16 vCPUs (AMD EPYC).", "r²SCAN+rVV10 relaxations of the defect with the wall at one place, in our DFT code, with starts or steps proposed by the learned potential PET-MAD, 6 runs (167 atoms): 192 to 1,343 s each on 16 vCPUs (AMD EPYC, Intel Xeon).", "r²SCAN+rVV10 relaxations in our DFT code, where the defect's forms at the wall's places differed, from each other's: 7 s on 16 vCPUs (Intel Xeon).", "a search by the learned potential PET-MAD for forms of the defect with one anion moved far, and r²SCAN+rVV10 relaxations in our DFT code of any low ones, 6 runs (167 atoms): 274 to 519 s each on 16 vCPUs (AMD EPYC, AMD EPYC 9R45, Intel Xeon).", "r²SCAN+rVV10 elastic bands of one step of the wall, in our DFT code, with starts or steps proposed by the learned potential PET-MAD, 3 runs (167 atoms): 2,041 to 3,529 s each on 16 vCPUs (AMD EPYC 9755, Intel Xeon).", "r²SCAN relaxation of the unit cell in our DFT code, with starts or steps proposed by the learned potential PET-MAD, and its Berry phases (12 atoms): 49 s on 8 vCPUs (AMD EPYC).", "r²SCAN single points in our DFT code, with a search for lower electronic states, 2 runs (167 to 168 atoms): 416 to 1,181 s each on 16 vCPUs (AMD EPYC).", "PBEsol relaxation of the unit cell in our DFT code, with starts or steps proposed by the learned potential PET-MAD, and its Berry phases (12 atoms): 51 s on 8 vCPUs (AMD EPYC).", "PBEsol single points in our DFT code, with a search for lower electronic states, 2 runs (167 to 168 atoms): 216 to 484 s each on 16 vCPUs (AMD EPYC 9755, Intel Xeon).", "LDA relaxation of the unit cell in our DFT code, with starts or steps proposed by the learned potential PET-MAD, and its Berry phases (12 atoms): 42 s on 8 vCPUs (AMD EPYC).", "LDA single points in our DFT code, with a search for lower electronic states, 2 runs (167 to 168 atoms): 222 to 224 s each on 16 vCPUs (AMD EPYC).", "HSE06 relaxation of the unit cell in our DFT code, with starts or steps proposed by the learned potential PET-MAD (12 atoms): 51 s on 8 vCPUs (AMD EPYC).", "HSE06 single points in our DFT code, with a search for lower electronic states, 2 runs (167 to 168 atoms): 2,705 to 4,847 s each on 16 vCPUs (AMD EPYC)."]}